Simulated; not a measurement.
{"formula": "IrPtZn6", "space_group": "Pmm2", "property": "plasma frequency and Fermi velocity", "method": {"name": "r²SCAN", "program": "The DFT code and BoltzTraP2 26.3.1", "known_error": "In our tests on 28 metals, its plasma frequencies missed the measured ones by 13% in the median and were mostly too high, most of all in the magnets Fe and FeSn, at 1.7 and 2.6 times the measured."}, "notes": ["BoltzTraP2 interpolated the bands from 300 irreducible k-points. The sums over the Fermi surface are at 300 K, without spin–orbit coupling. The plasma frequency is Drude's, unscreened. All electrons are taken to have one mean free path λ, which isn't calculated. Correlations that make electrons heavier are left out."], "values": {"plasma_frequency_eV": 5.56, "rms_fermi_velocity_1e5_m_per_s": 7.55, "resistivity_times_mean_free_path_1e-16_ohm_m2": 12.7, "lowest_plasma_frequency_eV": 3.98, "highest_plasma_frequency_eV": 7.17, "resistivity_times_mean_free_path_along_best_axis_1e-16_ohm_m2": 7.94, "resistivity_times_mean_free_path_along_worst_axis_1e-16_ohm_m2": 23.7}, "structure": {"cell": {"a": 4.319, "b": 5.314, "c": 4.834}, "sites": [["Ir", "1a", 0, 0, 0], ["Pt", "1d", 0.5, 0.5, 0.3497], ["Zn", "1b", 0, 0.5, 0.0337], ["Zn", "1c", 0.5, 0, 0.3049], ["Zn", "2g", 0, 0.2404, 0.5128], ["Zn", "2h", 0.5, 0.2534, 0.8363]], "relaxed_in": "r²SCAN", "starting_structure": "a calculated one from the Open Quantum Materials Database"}, "ground_state": {"method": "r²SCAN", "program": "dft", "energy_above_hull_meV_per_atom": 14, "magnetic_order": "none"}, "notes_on_the_results": {"notes": ["The plasma frequency is 7.17 eV along a, 5.06 along c and 3.98 along b, with a root mean square of 5.56. On their own k-mesh, these sums have 0.29 states per eV and atom at the Fermi level.", "The resistivity times λ is 7.94 × 10⁻¹⁶ Ω m² along a, 14.6 along c and 23.7 along b, with a harmonic mean of 12.7."]}, "run_times": {"this_property": ["r²SCAN single point with band energies (8 atoms, 420 k-points, bands at 128 k-points): 29 s on 4 vCPUs (AMD EPYC).", "r²SCAN single point with band energies, 2 runs (8 atoms, 420 k-points): 15 s (bands at 300 k-points) and 19 s (bands at 320 k-points) on 16 vCPUs (AMD EPYC).", "BoltzTraP2, band interpolation and Boltzmann transport, 2 runs (8 atoms, 4 bands): 5 s (300 irreducible k-points) and 6 s (128 irreducible k-points) on 4 vCPUs (AMD EPYC).", "Together these used 12 vCPU-minutes."]}}